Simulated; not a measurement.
{"formula": "RbUO2(NO3)3", "space_group": "R-3c", "property": "electric field gradients and quadrupole couplings", "method": {"name": "r²SCAN", "program": "dft", "known_error": "In our tests on 74 crystals, 83 quadrupole couplings of various elements lay typically 10% from the measured ones, and within 25% four times in five, though small ones can be far off."}, "notes": ["The gradients are for atoms at rest. Vzz is the tensor's principal value of largest size. A coupling is the size of eQVzz/h, for the isotope's tabulated quadrupole moment Q (Stone, IAEA, INDC(NDS)-0833, 2021). A site's number counts its element's sites in the structure's order. The gradients are calculated with harder PAW data than usual, which can change the gradients at elements other than U by about a tenth.", "Spin–orbit coupling is left out, which can move the gradients at and beside U. In our tests it moved some heavy elements' by next to nothing, and Bi's in Bi₂Se₃ by over half.", "The remaining notes are on the crystal's structure and ground state.", "Where empty 5f levels set the gap, that in r²SCAN can be far narrower than a hybrid functional's, and we haven't tested it against measurement.", "With spin–orbit coupling a gap in r²SCAN is usually too narrow, so it needn't be nearer the real one than the gap without."], "caution": "Some of these results are doubtful; see the notes after them.", "structure": {"cell": {"a": 9.425, "c": 18.851}, "sites": [["Rb", "6b", 0, 0, 0], ["U", "6a", 0, 0, 0.25], ["N", "18e", 0.3096, 0, 0.25], ["O", "12c", 0, 0, 0.1563], ["O", "18e", 0.4381, 0, 0.25], ["O", "36f", 0.0302, 0.4951, 0.911]], "relaxed_in": "r²SCAN", "starting_structure": "a measured one from the Crystallography Open Database"}, "values": {"sites": {"Rb": {"Vzz_1e21_V_per_m2": -4.08, "asymmetry": 0.0, "isotope": "87Rb", "quadrupole_coupling_size_MHz": 13.2, "highest_NQR_line_MHz": 6.58}, "U": {"Vzz_1e21_V_per_m2": 106, "asymmetry": 0.0, "Vzz_axis": "along c (towards a neighbouring O)"}, "N": {"Vzz_1e21_V_per_m2": 0.73, "asymmetry": 0.03, "isotope": "14N", "quadrupole_coupling_size_MHz": 0.362, "highest_NQR_line_MHz": 0.275}, "O1": {"Vzz_1e21_V_per_m2": 0.26, "asymmetry": 0.0, "isotope": "17O", "quadrupole_coupling_size_MHz": 0.162, "highest_NQR_line_MHz": 0.049}, "O2": {"Vzz_1e21_V_per_m2": -20.4, "asymmetry": 0.85, "isotope": "17O", "quadrupole_coupling_size_MHz": 12.7, "highest_NQR_line_MHz": 3.43}, "O3": {"Vzz_1e21_V_per_m2": 20.8, "asymmetry": 0.48, "isotope": "17O", "quadrupole_coupling_size_MHz": 12.9, "highest_NQR_line_MHz": 3.7}}}, "ground_state": {"method": "r²SCAN", "program": "dft", "energy_above_hull_meV_per_atom": 0, "magnetic_order": "none"}, "notes_on_the_results": {"notes": ["Where the asymmetry is near 1, Vzz's sign and axis say little."]}, "run_times": {"this_property": ["r²SCAN single point with electric field gradients (32 atoms, 80 k-points, 800 eV cutoff): 45 s on 16 vCPUs (AMD EPYC)."]}}